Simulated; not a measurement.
{"formula": "ZnO", "space_group": "P6_3mc", "property": "a dopant's or impurity's charge states, levels and formation energy", "of": {"defect": "interstitial Cu"}, "series": ["Guests between the atoms in ZnO (P6_3mc)", "Cu between the atoms in different crystals"], "results": {"r²SCAN": {"method": {"name": "r²SCAN supercell at one k-point, searched from several starting structures in PBEsol, corrected for its size, and set against HSE06's band edges, with the energies of the states that are stable or nearly so from a larger supercell of 140 atoms", "program": "VASP 6.6.1 for the supercells and the alignment of the band edges, and our DFT code for the host's permittivities, gap in HSE06 and competing phases, with our own scripts for the search, the relaxations and the size correction", "known_error": "As it's run here, against 10 measured levels of interstitials (all in Si or Ge), this method was 0.08 eV off on average, or 7% of the gap (18% at worst), where guessing mid-gap is 27% off. Any that it didn't find in the gap (2) count as at its edge. That passed our mark. The tests of the method as it's run here weren't blind: the calculation, and our rules for which values count, were refined after results on those cases had been seen, though nothing was fitted to them. Formation energies were checked only for 8 interstitial 3d metals in Si, and were 0.43 eV (16%) from measured ones on average, and mostly too low.", "formation_energies": "They are VASP's, all lowered by 0.13 eV, which is our DFT code's difference from it on single points at a charge of +1, each with its own elements. That is because VASP's PAW files here are lighter."}, "values": {"host_band_gap_in_HSE06_eV": 2.54, "stable_charges": [2, 1, 0], "transition_levels": [{"charges": "+2/+1", "above_valence_band_eV": 0.5, "below_conduction_band_eV": 2.04}, {"charges": "+1/0", "rests_on": "a hydrogen-like model with r²SCAN's band mass", "above_valence_band_eV": 2.51, "below_conduction_band_eV": 0.03, "kind": "shallow donor"}], "formation_energy_with_fermi_level_at_valence_band_top_eV": {"+2": 0.01, "+1": 0.51, "0": 3.02}, "formation_energy_with_fermi_level_in_mid_gap_eV": 1.78, "growth_for_these_energies": {"favours_the_defect": "most", "chemical_potentials_from_elements_at_0_K_eV": {"Cu": 0.0}, "in_equilibrium_with": ["elemental Cu"]}, "unpaired_electrons": {"+2": 1, "+1": 0}, "capture_of_a_carrier": {"charge_before": 2, "captures": "electron", "zero_phonon_line_eV": 2.04, "relaxation_energy_eV": 0.95, "mean_phonon_energy_meV": null, "huang_rhys_factor": null, "classical_barrier_to_nonradiative_capture_eV": null, "emission_peak_if_radiative_eV": 1.09, "emission_width_at_300_K_eV": null}}, "bader_charges": {"method": "Bader's partition of r²SCAN's density in our DFT code, on VASP's structures and spins, in units of e. They are usually much smaller than formal charges.", "by_the_cell's_charge": {"+2": {"guest": 0.95, "nearest_neighbours": [{"element": "O", "count": 3, "mean_charge": -1.23, "in_the_perfect_crystal": -1.29}]}, "+1": {"guest": 0.59, "nearest_neighbours": [{"element": "O", "count": 2, "mean_charge": -1.24, "in_the_perfect_crystal": -1.29}]}}}, "second_code": {"method": "Our DFT code repeated the stable states in r²SCAN as single points on VASP's structures and spins, with its own PAW files and its own energies of the elements. It then searched each for a lower electronic state, with the spin free and the atoms held. The structures, the band edges, any change in a larger supercell and any hydrogen-like estimate are taken from the first calculation, so those aren't checked.", "levels_above_valence_band": {"(+2/+1)": {"VASP_eV": 0.5, "dft_eV": 0.51, "difference_as_percent_of_the_gap": 0.4}}, "formation_energy_from_the_elements_in_mid_gap": {"VASP_eV": 1.91, "dft_eV": 1.78, "difference_as_percent": -7.0}, "search_by_charge": {"+2": "It found no state more than 0.05 eV lower.", "+1": "It found no state more than 0.05 eV lower."}}, "g0w0": {"method": "Our DFT code ran G₀W₀ from r²SCAN, without spin–orbit coupling, on the host's own cell, with a k-mesh of 5×5×3, and on the defect's closed shells, with the supercell's 72 sites and one k-point. A closed shell's quasiparticle gives the level with the atoms held, and our own code corrects that for the cell's size, taking its charge as a point. VASP's energy of the relaxation that follows is added where an electron leaves, and subtracted where one arrives. A level that takes several electrons at once is the mean of its steps. These levels weren't converged in the cell's size or checked against measurements, and a d or f level can depend strongly on the functional from which G₀W₀ starts.", "host's_gap_eV": 3.06, "levels": {"(+2/+1)": {"r²SCAN's_level_as_percent_of_HSE06's_gap": 20, "no_value_in_G₀W₀": "Some of the charge went to a band."}}}}, "HSE06": {"method": {"name": "HSE06 supercell at one k-point, with the atoms relaxed from where r²SCAN left them after a search in PBEsol, and corrected for its size, with r²SCAN's changes of energy in a larger supercell of 140 atoms", "program": "Our DFT code, after the semilocal runs in VASP 6.6.1, with our own scripts for the search, the relaxations and the size correction", "known_error": "As it's run here, against 9 measured levels of interstitials (all in Si or Ge), this method was 0.13 eV off on average, or 12% of the gap (28% at worst), where guessing mid-gap is 26% off. Any that it didn't find in the gap (2) count as at its edge. That missed our pass mark, since it lacked over a fifth of the levels. It gave no value for 1 more. The tests of the method as it's run here weren't blind: the calculation, and our rules for which values count, were refined after results on those cases had been seen, though nothing was fitted to them."}, "values": {"host_band_gap_eV": 2.54, "stable_charges": [2, 1, 0], "transition_levels": [{"charges": "+2/+1", "above_valence_band_eV": 0.58, "below_conduction_band_eV": 1.96}, {"charges": "+1/0", "rests_on": "a hydrogen-like model with r²SCAN's band mass", "above_valence_band_eV": 2.51, "below_conduction_band_eV": 0.03, "kind": "shallow donor"}], "capture_of_a_carrier": {"charge_before": 2, "captures": "electron", "zero_phonon_line_eV": 1.96, "relaxation_energy_eV": 1.47, "mean_phonon_energy_meV": null, "huang_rhys_factor": null, "classical_barrier_to_nonradiative_capture_eV": null, "emission_peak_if_radiative_eV": null, "emission_width_at_300_K_eV": null}}}, "DD-RSH-CAM": {"method": {"name": "DD-RSH-CAM supercell at one k-point, with the atoms relaxed from where r²SCAN left them after a search in PBEsol, and corrected for its size, with r²SCAN's changes of energy in a larger supercell of 140 atoms", "program": "Our DFT code, after the semilocal runs in VASP 6.6.1, with our own scripts for the search, the relaxations and the size correction", "known_error": "As it's run here, against 9 measured levels of interstitials (all in Si or Ge), this method was 0.23 eV off on average, or 20% of the gap (54% at worst), and mostly too high, where guessing mid-gap is 26% off. Any that it didn't find in the gap (2) count as at its edge. That missed our pass mark, since it lacked over a fifth of the levels. It gave no value for 1 more. The tests of the method as it's run here weren't blind: the calculation, and our rules for which values count, were refined after results on those cases had been seen, though nothing was fitted to them."}, "values": {"host_band_gap_eV": 3.94, "stable_charges": [2, 1, 0], "transition_levels": [{"charges": "+2/+1", "above_valence_band_eV": 2.57, "below_conduction_band_eV": 1.37}, {"charges": "+1/0", "rests_on": "a hydrogen-like model with r²SCAN's band mass", "above_valence_band_eV": 3.91, "below_conduction_band_eV": 0.03, "kind": "shallow donor"}], "capture_of_a_carrier": {"charge_before": 1, "captures": "hole", "zero_phonon_line_eV": 2.57, "relaxation_energy_eV": 1.37, "mean_phonon_energy_meV": null, "huang_rhys_factor": null, "classical_barrier_to_nonradiative_capture_eV": null, "emission_peak_if_radiative_eV": 1.21, "emission_width_at_300_K_eV": 0.68}}}}, "formation_energy_from_the_elements_in_mid_gap": {"about": "The guest comes from its element at 0 K, and any atom that it replaces returns to its own, so no compound limits their chemical potentials. The Fermi level is in the middle of HSE06's gap, and each method has its own lowest charge there. The elements have r²SCAN's structures and magnetic orders in each method, but for weak moments and moves worth under 0.05 eV, and any change that r²SCAN found in a larger supercell is added in each. Unless it's noted otherwise, the r²SCAN and rev-vdW-DF2 values are VASP's, shifted by our DFT code's difference from it on single points in r²SCAN. The HSE06 value comes from the same code and supercells as its levels, with no dispersion forces. The rev-vdW-DF2 value comes from single points in VASP on r²SCAN's structures and spins, at each charge within 0.5 eV of the lowest in r²SCAN. HSE06's and rev-vdW-DF2's formation energies haven't been checked against measurements.", "r²SCAN": {"program": "VASP, shifted towards our DFT code", "charge": 1, "energy_eV": 1.78}, "HSE06": {"program": "our DFT code", "charge": 1, "energy_eV": 1.92, "by_charge_with_fermi_level_at_valence_band_top_eV": {"+2": 0.07, "+1": 0.64}}, "rev-vdW-DF2": {"program": "VASP, shifted towards our DFT code", "charge": 1, "energy_eV": 1.94}, "agreement": {"on_the_sign": "they agree", "spread_eV": 0.16, "spread_as_percent_of_the_mean_size": 9}}, "explaining_quantities": {"about": "These are for the first supercell, and the charges that came out stable, except those whose energy is only an estimate. Each functional relaxes from the last one's structure, and stops once it's predicted to gain under 8 meV more (16 in r²SCAN, after its first step), so distances may be a few hundredths of an Å off its own minimum, or still the last one's. One k-point can split bonds that should be equal, by as much as 6% for a soft centre in a narrow gap, and so a splitting of that size doesn't show a real distortion. A guest's move off its site may be false too. Orbitals are Kohn–Sham ones at the supercell's one k-point, which misses the band edges, and count from that functional's own valence-band top with no correction for the cell's charge, so they aren't transition levels. The nearest atoms needn't all be bonded.", "host_band_edges_on_r²SCAN's_structure_with_the_mean_potentials_aligned": {"r²SCAN": {"valence_band_top_eV": 0.0, "conduction_band_bottom_eV": 1.23}, "HSE06": {"valence_band_top_eV": -0.91, "conduction_band_bottom_eV": 1.63}}, "host_static_permittivity_in_r²SCAN_principal_values": [8.8, 8.8, 9.7], "r²SCAN": {"moments_and_shares": "within VASP's atomic spheres", "by_charge": {"+2": {"nearest_atoms_Å": {"O": [1.91, 1.97, 1.99], "Zn": [2.44]}, "largest_move_of_a_host_atom_Å": 0.25, "the_cell's_moment_μB": 1, "highest_filled_orbital": {"eV": -0.17, "percent_on_the_guest": 0}, "lowest_empty_orbital": {"eV": 0.07, "percent_on_the_guest": 52}}, "+1": {"nearest_atoms_Å": {"O": [1.8, 1.84], "Zn": [2.27, 2.4]}, "largest_move_of_a_host_atom_Å": 1.07, "the_cell's_moment_μB": 0, "highest_filled_orbital": {"eV": -0.04, "percent_on_the_guest": 41}, "lowest_empty_orbital": {"eV": 2.12, "percent_on_the_guest": 6}}}}, "HSE06": {"moments_and_shares": "Hirshfeld's and Voronoi's, in our DFT code", "by_charge": {"+2": {"nearest_atoms_Å": {"O": [1.95, 2.04, 2.06, 2.09, 2.41], "Zn": [2.37, 2.37, 2.41]}, "largest_move_of_a_host_atom_Å": 0.35, "the_cell's_moment_μB": 1, "moment_on_the_guest_μB": 0.69, "highest_filled_orbital": {"eV": -0.21, "percent_on_the_guest": 0}, "lowest_empty_orbital": {"eV": 2.21, "percent_on_the_guest": 66}}, "+1": {"nearest_atoms_Å": {"O": [1.79, 1.83], "Zn": [2.29, 2.39]}, "largest_move_of_a_host_atom_Å": 1.09, "the_cell's_moment_μB": 0, "highest_filled_orbital": {"eV": 0.12, "percent_on_the_guest": 46}, "lowest_empty_orbital": {"eV": 3.4, "percent_on_the_guest": 3}}}}, "DD-RSH-CAM": {"moments_and_shares": "Hirshfeld's and Voronoi's, in our DFT code", "by_charge": {"+2": {"nearest_atoms_Å": {"O": [1.96, 2.04, 2.07, 2.09, 2.38, 2.42], "Zn": [2.38, 2.38, 2.41]}, "largest_move_of_a_host_atom_Å": 0.34, "the_cell's_moment_μB": 1, "moment_on_the_guest_μB": 0.86, "highest_filled_orbital": {"eV": -0.24, "percent_on_the_guest": 0}, "lowest_empty_orbital": {"eV": 4.58, "percent_on_the_guest": 2}}, "+1": {"nearest_atoms_Å": {"O": [1.79, 1.84], "Zn": [2.28, 2.37]}, "largest_move_of_a_host_atom_Å": 1.09, "the_cell's_moment_μB": 0, "highest_filled_orbital": {"eV": 0.33, "percent_on_the_guest": 50}, "lowest_empty_orbital": {"eV": 4.79, "percent_on_the_guest": 3}}}}}, "structure": {"host": {"relaxed_in": "r²SCAN", "relaxed_by": "our DFT code", "cell": {"a": 3.235, "c": 5.212}, "sites": [["Zn", "2b", "1/3", "2/3", 0], ["O", "2b", "1/3", "2/3", 0.3796]], "starting_structure": "a measured one from the Crystallography Open Database"}, "defect_in_r²SCAN": {"supercell_vectors_Å": [[9.706, 0.0, 0.0], [4.853, 8.406, 0.0], [0.0, 0.0, 10.423]], "the_16_nearest_atoms_from_the_guest_by_charge_Å": {"+2": [["O", -1.53, -0.89, 0.74], ["O", 1.57, -0.95, 0.73], ["O", -0.03, 1.85, 0.73], ["Zn", -1.71, -1.0, -1.43], ["Zn", 1.73, -1.04, -1.41], ["Zn", -0.02, 2.02, -1.41], ["Zn", 1.73, 1.0, 1.53], ["O", 1.56, 0.9, -1.78], ["Zn", -1.76, 1.04, 1.56], ["Zn", 0.02, -2.06, 1.55], ["O", -1.61, 0.93, -1.82], ["O", 0.0, -1.87, -1.83], ["O", 3.24, 1.87, 0.74], ["O", -3.27, 1.88, 0.74], ["O", -0.01, -3.78, 0.74], ["O", 1.62, 0.93, 3.43]], "+1": [["O", -0.7, 0.4, 1.61], ["O", 0.82, -0.46, -1.59], ["Zn", -1.06, 0.62, -1.91], ["Zn", 1.06, -0.62, 2.07], ["Zn", 0.85, -2.38, -0.87], ["Zn", 2.49, 0.47, -0.87], ["O", 2.47, 0.4, 1.13], ["O", 0.89, -2.35, 1.13], ["Zn", -0.75, 2.35, 1.8], ["Zn", -2.42, -0.52, 1.8], ["O", -2.54, -0.54, -1.7], ["O", -0.8, 2.49, -1.7], ["Zn", -2.38, -2.33, -0.9], ["Zn", 0.83, 3.24, -0.9], ["O", -2.37, -2.35, 1.08], ["O", 0.85, 3.23, 1.07]]}}}, "notes": {"on all the methods": ["Charges from +3 to −1 were calculated, in a supercell of 72 atoms whose images lie 9.7 Å apart. There, at one mean-value k-point, away from Γ, VASP relaxed 36 defect structures with PBEsol, and then, with r²SCAN, the best at each charge that the defect held. A relaxation stops, often at its first step in the second functional, once it is predicted to gain under 4 meV more in the first or 8 meV in the second (16 after its first step), and that gain is counted. One that runs out of steps may have up to 50 meV left. The size correction (after Kumagai and Oba) uses a static permittivity of 8.8 to 9.7 by axis. Of the structures in PBEsol, 24 began from random places, at charges of +2 and +1, and two of these came to no usable end. Where PBEsol left other forms near the best there, the lowest few were relaxed in r²SCAN too. Last, two in PBEsol began from the best structure of a nearby charge. That stage, with its finds carried to nearby charges, lowered the first supercell's own state by 0.27 eV at +1. Since the first supercell's size can decide between close structures, two more of them, at a charge of +2, were relaxed in r²SCAN in a larger one too. No clearly lower state came of that.", "Only its likeliest places and some random ones were calculated, so a lower one may have been missed.", "A guest that takes a host atom's site, and leaves that atom between the others, can count as this defect too, but the search often misses such forms. The values aren't compared with those of the two as separate defects, which may cost less.", "Only the nearest neighbours are listed, so longer bonds may be left out.", "Every value leaves out spin–orbit coupling, which in r²SCAN narrows the host's gap by 0.02 eV (2%).", "The host was relaxed with its symmetry kept. On a coarser k-mesh that both codes took, VASP's gap with the supercell's PAW files differs from our DFT code's in HSE06 by −0.058 eV (−2.3%), and in DD-RSH-CAM by −0.083 eV (−2.1%). The conduction-band bottom is set by our DFT code's gap, so depths below it from VASP's cells would change by as much against VASP's own.", "DD-RSH-CAM's share of exact exchange comes from the electronic permittivity in r²SCAN, and wasn't made self-consistent. Fitted to the screening in the random-phase approximation on r²SCAN's bands, its inverse range is 1.40 Å⁻¹.", "The search can still miss a lower structure. In 91 settled defects of a random sample, twelve further random starting structures at each charge that they held lowered the least energy at some Fermi level by over 0.1 eV in 11, in r²SCAN's first supercell. The median of those falls was 0.4 eV (17% of the gap), and the largest 1.9 eV. Counting unstable charges too, 27 of 424 states fell by over 0.1 eV. This record's values include no such further random structures.", "At a charge of +1, the stage with random starts replaced the search's earlier state, for a gain of under 0.5 eV. That earlier state didn't go on to any larger supercell or hybrid, where it could be the lower. ", "To scale any error here, 0.1 eV is 3.9% of this crystal's gap in HSE06. The tests and other runs of ours that the methods' notes cite mostly used earlier builds of the programs."], "on r²SCAN": ["Aligned by the mean electrostatic potential, HSE06's valence-band top lies 0.92 eV below r²SCAN's, and its conduction-band bottom 0.40 eV above r²SCAN's, whose gap is 1.23 eV with the supercell's settings. Unless it is said below, a deep level stays put while those edges move, so its depth changes by that edge's shift.", "With r²SCAN, VASP also relaxed the states that are stable or nearly so in a larger supercell, of 140 atoms whose images lie 12.4 Å apart, and corrected them likewise. That changed their energies by −0.14 eV at +2 and +0.03 eV at +1. The results include those changes, while the structures and the relaxation that follows a capture are the first cell's. Any other charge takes the change of the nearest one that was repeated. Counting from the valence-band top, the first cell alone gave (+2/+1) at 0.34 eV; (+1/0) shallow, about 0.034 eV from the conduction-band bottom by a hydrogen-like model. A still larger cell might move (+2/+1) by up to as much again, either way.", "The level (+1/0) is shallow: no deeper state of its electron was found by a search that began in PBEsol, and a hydrogen-like model with a calculated band mass of 0.2 free-electron masses binds it by roughly 0.034 eV.", "At a charge of +1, it has 2 O at 1.80 to 1.84 Å, and one Zn atom has moved 1.1 Å away from it. At a charge of +2, with one unpaired electron and 50% of the atoms' spin on one Cu, it has 3 O at 1.91 to 1.99 Å.", "At a charge of +2 the defect can capture an electron from the conduction-band bottom, which frees 2.04 eV. The atoms then rearrange, by 16.1 amu^½ Å in mass-weighted distance, and give 0.95 eV to phonons, so the emission peaks at 1.09 eV. Of that relaxation, 0.23 eV is the correction for the cell's size, mostly for the ions' polarisation beyond it. The motion and its forces are only those within the cell. An atom moves by 1.5 Å or more, even to the nearest copy of the final structure. Any error in HSE06's gap passes into these energies. So this capture's relaxation probably includes a step from one well to another, which one pair of parabolas doesn't describe, and no phonon energy, Huang–Rhys factor, barrier or width is given. This isn't the light of a transition within Cu's own d or f shells, which wasn't calculated. In our tests of an earlier version of this method in GaN, emission peaks were 0.15 to 0.9 eV too low, or 4 to 26% of its gap.", "Where Cu has a partly filled d or f shell, its levels are less sure, since r²SCAN misplaces such a shell.", "The level (+2/+1) lies inside r²SCAN's own valence band, and would leave the gap if it moved with that edge to HSE06's. HSE06 often makes so wide a gap too narrow, by a few tenths of an eV or, in the widest, by over 2 eV, so levels may lie further from one edge or both than is given, and one just inside the true gap may be missed. The edges' error also passes into the formation energies of charged states, and of those with a shallow or localised carrier.", "The chemical potentials rest on energies at 0 K in r²SCAN, by our DFT code, of the elements, the host and any competing phases, each relaxed within its symmetry and searched for lower magnetic states in small cells. Those phases were picked from lists of known and predicted crystals by earlier calculations and learned potentials' estimates, so one may have been missed. Unmeasured cells that seem to be only the host with a little of the guest weren't counted."], "on HSE06": ["Our DFT code then relaxed the perfect cell and three of the defect's structures in HSE06, on the same lattice. The perfect cell's atoms moved by up to 0.01 Å, which gained 0.00 eV, and the defect's structures were given the same moves beforehand. The valence-band top and the gap of 2.54 eV are HSE06's by our DFT code for the crystal's own cell, whose atoms were relaxed likewise, but on a k-mesh and with its symmetry kept. That hardly changed the gap.", "At each structure's end our DFT code searched for a lower electronic state, with the net spin free. The atoms were held in that search, so it can miss a state that is lower only once they have moved. For the states that count it found none more than 0.03 eV lower.", "With r²SCAN, VASP also relaxed the states that are stable or nearly so in a larger supercell, of 140 atoms whose images lie 12.4 Å apart, and corrected them likewise. That changed their energies by −0.14 eV at +2 and +0.03 eV at +1. HSE06 wasn't run in that cell, and its energies at those charges are given the same changes. A still larger cell might move a level by up to as much again, either way. Any other charge takes the change of the nearest one that was repeated.", "As the Fermi level rises through the gap, the defect's charge goes from +2 to +1, then 0. (+2/+1) lies 0.58 eV above the valence-band top and 1.96 eV below the conduction-band bottom. (+1/0) is shallow: no deeper state of its electron was found, and a hydrogen-like model with a calculated band mass of 0.2 free-electron masses binds it by roughly 0.034 eV. No negative state was found to be stable in the gap.", "Counting from the valence-band top, the study from r²SCAN's energies, in the same gap, has (+2/+1) at 0.50 eV; (+1/0) shallow, about 0.034 eV from the conduction-band bottom by a hydrogen-like model.", "At a charge of +1, it has 2 O at 1.79 to 1.83 Å, and one Zn atom has moved 1.1 Å away from it. At a charge of +2, with one unpaired electron and 68% of the atoms' spin on one Cu, it has 4 O at 1.95 to 2.09 Å and 2 Zn at 2.37 Å.", "In HSE06 some of the charge is in a band at a charge of 0, so that state is left out.", "The defect's own relaxation in HSE06 gained 0.18 eV at +2 and 0.02 eV at +1.", "At a charge of +2 the defect can capture an electron from the conduction-band bottom, which frees 1.96 eV. The atoms then rearrange, by 15.7 amu^½ Å in mass-weighted distance, and give 1.47 eV to phonons, so the emission peaks at 0.49 eV. Of that relaxation, 0.25 eV is the correction for the cell's size, mostly for the ions' polarisation beyond it. The motion and its forces are only those within the cell. An atom moves by 1.5 Å or more, even to the nearest copy of the final structure. Any error in HSE06's gap passes into these energies. So this capture's relaxation may include a step from one well to another, which one pair of parabolas doesn't describe, and no phonon energy, Huang–Rhys factor, barrier or width is given. This isn't the light of a transition within Cu's own d or f shells, which wasn't calculated. By these energies so much of what the capture frees goes to phonons that it would hardly give light, so its peak is only for information. This hybrid's light, as it's calculated here, wasn't checked against measurement.", "Where Cu has a partly filled d or f shell, its levels are less sure, since its starting structures and spins come from semilocal functionals, and a hybrid too can misplace such a shell.", "These further numbers aren't settled. A state at a charge of 0 isn't counted, since some of the charge is in a band. If it is counted, then by HSE06's own states, at +2, +1 and 0, (+1/0) lies 0.62 eV inside the conduction band. The energy of so spread an electron depends on the cell. At its one k-point, the perfect crystal's lowest empty level lies 0.87 eV above the conduction-band bottom, and the electron gains up to 0.15 eV by exchange with itself.", "A shallow level's depth isn't the hybrid's own, since the model takes the mass and permittivity that the study in r²SCAN used. HSE06 often makes so wide a gap too narrow, by a few tenths of an eV or, in the widest, by over 2 eV, so levels may lie further from one edge or both than is given, and one just inside the true gap may be missed."], "on DD-RSH-CAM": ["Our DFT code then relaxed the perfect cell and three of the defect's structures in DD-RSH-CAM, on the same lattice. The perfect cell's atoms moved by up to 0.01 Å, which gained 0.01 eV, and the defect's structures were given the same moves beforehand. The valence-band top and the gap of 3.94 eV are DD-RSH-CAM's by our DFT code for the crystal's own cell, whose atoms were relaxed likewise, but on a k-mesh and with its symmetry kept. That hardly changed the gap. DD-RSH-CAM's share of exact exchange falls from 100% at short range to 23% at long range, which is the inverse of the crystal's electronic permittivity, and is half way between at 0.3 Å.", "At each structure's end our DFT code searched for a lower electronic state, with the net spin free. The atoms were held in that search, so it can miss a state that is lower only once they have moved. For the states that count it found none more than 0.03 eV lower.", "With r²SCAN, VASP also relaxed the states that are stable or nearly so in a larger supercell, of 140 atoms whose images lie 12.4 Å apart, and corrected them likewise. That changed their energies by −0.14 eV at +2 and +0.03 eV at +1. DD-RSH-CAM wasn't run in that cell, and its energies at those charges are given the same changes. A still larger cell might move a level by up to as much again, either way. Any other charge takes the change of the nearest one that was repeated.", "As the Fermi level rises through the gap, the defect's charge goes from +2 to +1, then 0. (+2/+1) lies 2.57 eV above the valence-band top and 1.37 eV below the conduction-band bottom. (+1/0) is shallow: no deeper state of its electron was found, and a hydrogen-like model with a calculated band mass of 0.2 free-electron masses binds it by roughly 0.034 eV. No negative state was found to be stable in the gap.", "Counting from the valence-band top, the study from r²SCAN's energies, in HSE06's gap of 2.5 eV, has (+2/+1) at 0.50 eV; (+1/0) shallow, about 0.034 eV from the conduction-band bottom by a hydrogen-like model. That puts (+2/+1) 2.04 eV below HSE06's conduction-band bottom.", "At a charge of +1, it has 2 O at 1.79 to 1.84 Å, and one Zn atom has moved 1.1 Å away from it. At a charge of +2, with one unpaired electron and 84% of the atoms' spin on one Cu, it has 5 O at 1.96 to 2.38 Å and 2 Zn at 2.38 Å.", "In DD-RSH-CAM some of the charge is in a band at a charge of 0, so that state is left out.", "The defect's own relaxation in DD-RSH-CAM gained 0.27 eV at +2 and 0.05 eV at +1.", "At a charge of +1 the defect can capture a hole from the valence-band top, which frees 2.57 eV. The atoms then rearrange, by 15.8 amu^½ Å in mass-weighted distance, and give 1.37 eV to phonons, so the emission peaks at 1.21 eV. Of that relaxation, 0.29 eV is the correction for the cell's size, mostly for the ions' polarisation beyond it. The motion and its forces are only those within the cell. An atom moves by 1.5 Å or more, even to the nearest copy of the final structure. Any error in DD-RSH-CAM's gap passes into these energies. One pair of parabolas doesn't describe so long a move, so the phonons' energy, the Huang–Rhys factor and the barrier can't be trusted. This isn't the light of a transition within Cu's own d or f shells, which wasn't calculated. This hybrid's light, as it's calculated here, wasn't checked against measurement.", "Where Cu has a partly filled d or f shell, its levels are less sure, since its starting structures and spins come from semilocal functionals, and a hybrid too can misplace such a shell.", "These further numbers aren't settled. A state at a charge of 0 isn't counted, since some of the charge is in a band. If it is counted, then by DD-RSH-CAM's own states, at +2, +1 and 0, (+1/0) lies 0.18 eV inside the conduction band. The energy of so spread an electron depends on the cell. At its one k-point, the perfect crystal's lowest empty level lies 0.88 eV above the conduction-band bottom, and the electron gains up to 0.43 eV by exchange with itself.", "A shallow level's depth isn't the hybrid's own, since the model takes the mass and permittivity that the study in r²SCAN used. In our tests on oxides of Zn, Cd or main-group metals, DD-RSH-CAM's gap was usually wider than the measured one, in nine of them by 0.7 eV on average. So this gap may be too wide, and levels may lie nearer one edge or both than is given."]}, "run_times": ["HSE06 single point, with a search for lower states, in our DFT code (72 atoms): 217 s on 8 vCPUs (AMD EPYC).", "HSE06 relaxation, with a search for lower states, in our DFT code, 2 runs (72 to 73 atoms): 137 to 355 s each on 8 vCPUs (AMD EPYC).", "HSE06 band edges of the host in our DFT code (4 atoms): 7 s on 16 vCPUs (AMD EPYC).", "HSE06 relaxation of the host's own cell in our DFT code (4 atoms): 24 s on 8 vCPUs (Intel Xeon).", "HSE06 band edges of the host in our DFT code (4 atoms): 31 s on 8 vCPUs (Intel Xeon).", "HSE06 relaxation, with a search for lower states, in our DFT code, 2 runs (73 atoms): 18 to 43 s each on one H100.", "HSE06 relaxation, with a search for lower states, in our DFT code (73 atoms): 18 s on one H200.", "DD-RSH-CAM single point, with a search for lower states, in our DFT code (72 atoms): 311 s on 8 vCPUs (AMD EPYC).", "DD-RSH-CAM relaxation, with a search for lower states, in our DFT code, 2 runs (72 to 73 atoms): 222 to 1,284 s each on 8 vCPUs (AMD EPYC).", "DD-RSH-CAM band edges of the host in our DFT code (4 atoms): 9 s on 16 vCPUs (AMD EPYC).", "DD-RSH-CAM relaxation of the host's own cell in our DFT code (4 atoms): 46 s on 8 vCPUs (Intel Xeon).", "DD-RSH-CAM band edges of the host in our DFT code (4 atoms): 44 s on 8 vCPUs (Intel Xeon).", "DD-RSH-CAM relaxation, with a search for lower states, in our DFT code, 2 runs (73 atoms): 31 to 50 s each on one H200.", "DD-RSH-CAM relaxation, with a search for lower states, in our DFT code (73 atoms): 41 s on one H100.", "HSE06 single point, with a search for lower states, in our DFT code (73 atoms): 16 s on one H200.", "DD-RSH-CAM single point, with a search for lower states, in our DFT code (73 atoms): 33 s on one H200.", "HSE06 single point of a reference in our DFT code (1 atoms): 38 s on 8 vCPUs (AMD EPYC).", "r²SCAN single point, with a search for lower states, in our DFT code, 3 runs (72 to 73 atoms): 30 to 158 s each on 8 vCPUs (AMD EPYC).", "r²SCAN single point of a reference in our DFT code (1 atoms): 4 s on 8 vCPUs (AMD EPYC).", "G₀W₀ of the host in our DFT code (4 atoms): 5 s on 32 vCPUs (AMD EPYC).", "G₀W₀ of a doped supercell in our DFT code (73 atoms): 76 s on 16 vCPUs (Intel Xeon)."]}